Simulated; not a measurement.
{"property": "capture of carriers at a defect's level", "host": "β-Ga₂O₃", "formula": "Ga2O3", "space_group": "C2/m", "defect": "Zr on a site of Ga next to an interstitial O", "symbol": "Zr_Ga–O_i", "level": "(+2/+1)", "lies_on": "site 2 of Ga's 2 kinds (6 O at a mean 2.00 Å in the crystal)", "method": "Every value is calculated by DFT, and not measured, in our plane-wave PAW DFT code. Each is under its method's name: the screened hybrid HSE06; DD-r²SCAN, which is r²SCAN with a share of 1/ε∞ = 0.265 of unscreened exact exchange; the middle-range hybrid HISS; or plain r²SCAN, whose gap is too narrow. The cell has 170 sites, on r²SCAN's lattice, with one mean-value k-point and smooth cutoffs centred on 510 eV (HSE06 and HISS) and 540 eV (DD-r²SCAN and r²SCAN). Each charge's start came from a search of many sites, shapes and spins in r²SCAN and HSE06, on an earlier build. HSE06 relaxed those starts. To find two states that a downhill path joins, one charge's structure is then given the other charge and relaxed. Each method relaxed both states at those spins, and followed each along the line through the minima, with closed shells kept unpolarised. Lower electronic states were searched for at both minima's structures, and not at the other points. The points take a looser SCF tolerance than the default, which moved a test's energy by under 0.2 meV. Where the carrier leaves its orbital on the defect, the difference of the two curves is extended as a straight line. Levels have Kumagai and Oba's correction (Phys. Rev. B 89, 195205), and count from that method's own band edges. The ions beyond the cell are added, as a second vibration that a point charge displaces, to the relaxation energies, Huang–Rhys factors, light, barriers and cross-sections. Cross-sections follow Alkauskas, Yan and Van de Walle (Phys. Rev. B 90, 075202), on each method's anharmonic curves. All take HSE06's electron–phonon coupling with the bands within 26 meV of the edge, uncorrected for the cell's charge, and a point charge's Sommerfeld factor at HSE06's harmonic mean mass. That analysis is by our own code. There is no spin–orbit coupling, dispersion term, vibrational entropy or narrowing of the gap by vibrations.", "lab_check": {"result": "This kind missed most of the marks that were set before it was compared with measurements. Only its levels passed. The figures are HSE06's, mostly for Si, Ge and GaN, and no gate oxide or silicon nitride was checked.", "levels": "Passed in HSE06 and DD-r²SCAN, and missed in the other two. 55 of 57 were found, and missed by 0.13 eV on average (10% of the gap), and by up to 0.67. DD-r²SCAN's missed by 0.13, HISS's by 0.18 and r²SCAN's by 0.28. Differences within a host missed by 0.14 eV, which is 90% of their mean size, though those over 0.2 eV had the right sign in 93% of pairs. The only three in oxides (Ga₂O₃ and ZnO) were all about 0.4 eV too shallow (34 to 71% of their depth). HSE06's gaps of GaN and AlN are 8% too narrow, and the other hybrids' 5 to 16% too wide. Oxides' gaps may be further off.", "relaxation_energies": "Missed. 20 were too large by 0.17 eV on average (53% of the measured mean), as an offset and not a factor, and the other hybrids' were larger still. In GaN about 0.07 eV of that comes from how the measured ones are defined. Changes within a host were good to 28%, and those over 0.1 eV had the right sign in 96% of pairs. Ten phonon energies were 37% too low, largely as they leave out the ions beyond the cell.", "light": "Missed. All 16 energies were too low, by 0.45 eV on average (17%; DD-r²SCAN's missed by 12% and HISS's by 11%) and by up to 1.3 in ZnO, though changes over 0.2 eV within a host all had the right sign. Ten widths in GaN were within 11% on average, but their order was unreliable.", "cross_sections": "Missed badly. 30 of 44 got a value. The 16 that release under three times their relaxation energy were off by a median factor of 10, and by up to 10⁵. The other 14 were off by a median factor of about 6,000, and by up to 10¹⁰ or more, nearly all too low, as were all 7 at attractive centres.", "barriers": "Missed. The cross-sections' own had a value for only 11, which missed by 0.02 eV on average, or as much as their size. Of the 16 classical barriers on the curves, 8 were under 0.1 eV, and the rest were 0.12 to 2.3 eV. So a high barrier or a small cross-section here doesn't show that the real capture is slow."}, "known_error": "A random sample, of 69 levels of 25 defects, was repeated in HSE06 in a cell about twice as large, at one k-point. In gaps over 2 eV the levels moved by 0.3% of the gap on average, the relaxation energies by 1.5% of their mean and the barriers by 5% of theirs. In narrower gaps those were 1.3%, 7% and 27%, the last mostly in a few cases. Cross-sections typically moved under twofold, but at worst by over 10⁵ (in Ge). By the later, fuller set of those repeats, about one in nine distances between the minima, and one in seven Huang–Rhys factors, moved by 10% or more. Searching 26 crossings in all coordinates changed their barriers by about 20% of their mean, and lowered 5 by over 0.1 eV. In a small cell, VASP's HSE06 repeated 172 sums of the two relaxation energies to 0.3% of their mean in the wider gaps, and to 0.5% in the narrower. In one more it ended in another electronic state, and was 55% higher. A barrier that rests on an extended curve is rough. Searching 61 defects again, with three times the random moves, found a lower state at 7 of their 183 stable charges (4%).", "definitions": "Q is the mass-weighted distance along the straight line from the higher charge's minimum (x = 0) to the lower's (x = 1). A charge's relaxation energy is its energy at the other's structure above its own minimum. Its phonon energy is from the cell's curvature along Q about that minimum, and its Huang–Rhys factor counts the phonons in its relaxation. A barrier on the curves is the least classical energy at which the two states meet, with the carrier at its band's edge. Tunnelling or a crossing off the line can make a real activation energy far lower, and a repulsive centre's field adds to it. Marcus's is (released − λ)²/4λ, for the mean relaxation energy λ, where the two are within twofold. A capture is inverted if it releases more than the final charge's relaxation energy. Light's energies are vertical ones, between the level and that band's edge. They're given where they lie in the gap and both charges keep the carrier on the defect, and don't show that it glows. A width is at half height, for a Gaussian. It takes one vibration along the line for all those in the cell, and so is narrower than they would give wherever soft and stiff ones both take part. A cross-section is for direct capture by many phonons alone, into one final structure, and is the coefficient over √(3kT/m), with the density-of-states mass. It leaves out capture through excited or hydrogen-like states, other vibrations, Auger capture and light, so a real one can be far larger. The carrier is taken to be in its band, though many oxides trap holes by themselves. A host's atom between the sites, with an empty site beside it, has sometimes just swung aside by about 1 Å, with its bonds whole. A small v is a vacancy.", "notes_with_values_in_HSE06_unless_they_name_another_method": ["In this host HSE06 traps a hole with no defect, about 0.24 eV from its band's edge. So a defect binds one only by as much as its level is deeper than that.", "Some of these results are doubtful; see the notes after them."], "band_gap_eV": {"HSE06": 4.21, "DD-r²SCAN": 5.54, "HISS": 5.39, "r²SCAN": 3.02}, "level_above_valence_band_eV": {"HSE06": 0.95, "DD-r²SCAN": 1.63, "HISS": 1.52, "r²SCAN": 0.13}, "distance_between_the_minima_u½Å": {"HSE06": 3.62, "DD-r²SCAN": 3.66, "HISS": 3.68, "r²SCAN": 3.29}, "longest_move_of_an_atom_Å": {"HSE06": 0.27, "DD-r²SCAN": 0.27, "HISS": 0.27, "r²SCAN": 0.25}, "part_of_each_relaxation_energy_from_ions_beyond_the_cell_eV": 0.3, "states": [{"charge": 2, "net_spin_μB": 1, "structure_in_HSE06": "One O lies between the sites, with 1 O at 1.31 Å and 1 Zr at 2.34 Å. One Zr lies on a 6-fold site of Ga, with 7 O at 2.03 to 2.34 Å. Those two atoms are 2.34 Å apart.", "relaxation_is_a_rough_one_from_an_extended_curve_in": "r²SCAN", "relaxation_energy_eV": {"HSE06": 1.38, "DD-r²SCAN": 1.57, "HISS": 1.66, "r²SCAN": 1.12}, "phonon_energy_meV": {"HSE06": 28, "DD-r²SCAN": 29, "HISS": 30, "r²SCAN": 26}, "Huang_Rhys_factor": {"HSE06": 42.0, "DD-r²SCAN": 47.0, "HISS": 49.0, "r²SCAN": 35.0}}, {"charge": 1, "net_spin_μB": 0, "structure_in_HSE06": "One O lies between the sites, with 1 O at 1.42 Å, 2 Ga at 2.20 Å and 1 Zr at 2.34 Å. One Zr lies on a 6-fold site of Ga, with 7 O at 2.02 to 2.34 Å. Those two atoms are 2.34 Å apart.", "relaxation_energy_eV": {"HSE06": 1.69, "DD-r²SCAN": 1.8, "HISS": 1.85, "r²SCAN": 1.43}, "phonon_energy_meV": {"HSE06": 32, "DD-r²SCAN": 32, "HISS": 33, "r²SCAN": 31}, "Huang_Rhys_factor": {"HSE06": 48.0, "DD-r²SCAN": 50.0, "HISS": 51.0, "r²SCAN": 40.0}}], "electron_capture": {"reaction": "Zr_Ga–O_i(+2) + e⁻ → Zr_Ga–O_i(+1)", "centre": "attractive", "energy_released_eV": {"HSE06": 3.26, "DD-r²SCAN": 3.91, "HISS": 3.87, "r²SCAN": 2.89}, "Marcus's_barrier_eV": {"HSE06": 0.49, "DD-r²SCAN": 0.74, "HISS": 0.64, "r²SCAN": 0.52}, "emitted_light_eV": {"HSE06": 1.57, "DD-r²SCAN": 2.11, "HISS": 2.02, "r²SCAN": 1.46}, "its_width_at_0_K_eV": {"HSE06": 0.6, "DD-r²SCAN": 0.61, "HISS": 0.62, "r²SCAN": 0.57}, "absorbed_light_that_frees_the_carrier_eV": {"DD-r²SCAN": 5.48}, "doubts_on_the_cross_section": "The coupling along the line is very weak, as it is where symmetry forbids it, so other vibrations, or a band just past the edge, may carry the capture. An attractive centre often captures much faster through its hydrogen-like states.", "direct_multiphonon_cross_section_at_300_K_cm²": {"HSE06": 7.4e-23, "DD-r²SCAN": "under 1e-24", "HISS": "under 1e-24", "r²SCAN": 1.3e-22}, "in_HSE06": {"coupling_eV_per_u½Å": 0.0001, "coupling_taken_at": "Zr_Ga–O_i(+1)", "Sommerfeld_factor_at_300_K": 15.0, "coefficient_at_300_K_cm³_per_s": 1.7e-15, "cross_section_cm²": {"150 K": 7.9e-24, "450 K": 4.6e-22}, "its_activation_energy_near_300_K_eV": 0.11}}, "hole_capture": {"reaction": "Zr_Ga–O_i(+1) + h⁺ → Zr_Ga–O_i(+2)", "centre": "repulsive", "energy_released_eV": {"HSE06": 0.95, "DD-r²SCAN": 1.63, "HISS": 1.52, "r²SCAN": 0.13}, "barrier_rests_on_an_extended_curve_in": "r²SCAN", "barrier_on_the_curves_eV": {"HSE06": 0.05, "DD-r²SCAN": 0.0, "HISS": 0.0}, "Marcus's_barrier_eV": {"HSE06": 0.06, "DD-r²SCAN": 0.0, "HISS": 0.01, "r²SCAN": 0.26}, "emitted_light_eV": {"DD-r²SCAN": 0.06}, "absorbed_light_that_frees_the_carrier_eV": {"HSE06": 2.63, "DD-r²SCAN": 3.43, "HISS": 3.37, "r²SCAN": 1.56}, "doubts_on_the_cross_section": "A point charge overstates the repulsion of so heavy or weakly screened a carrier.", "direct_multiphonon_cross_section_at_300_K_cm²": {"HSE06": 2.4e-21, "DD-r²SCAN": 1.4e-20, "HISS": 1.2e-20, "r²SCAN": "under 1e-24"}, "its_range_among_the_hybrids_in_decades": 0.8, "in_HSE06": {"coupling_eV_per_u½Å": 0.0042, "coupling_taken_at": "Zr_Ga–O_i(+2)", "Sommerfeld_factor_at_300_K": 1.4e-05, "coefficient_at_300_K_cm³_per_s": 1.4e-14, "cross_section_cm²": {"150 K": 5.4e-23, "450 K": 1.5e-20}, "its_activation_energy_near_300_K_eV": 0.13}}, "agreement_between_methods": {"the_level_lies": {"in the gap's lower half": "HSE06, DD-r²SCAN, HISS and r²SCAN"}, "the_lower_barrier_on_the_curves_is": {"the hole's": "HSE06, DD-r²SCAN, HISS and r²SCAN"}, "the_electron's_capture_is": {"inverted": "HSE06, DD-r²SCAN, HISS and r²SCAN"}, "the_hole's_capture_is": {"not inverted": "HSE06, HISS and r²SCAN", "inverted": "DD-r²SCAN"}, "range_of_λ_among_the_hybrids_as_percent_of_its_mean": 13}, "atoms_in_HSE06": {"orbital_that_takes_the_carrier": "By Löwdin's projections at x = 0.5 and one k-point, which can make like atoms differ, it has 53% on O1 (mostly p), 19% on O2 (mostly p), 8% on O3 (mostly p) and 8% on O4 (mostly p), and 1% on the half of the atoms that is furthest from the defect.", "bonds_and_near_distances_that_change_most_Å_from_+2_to_+1": ["Ga2–O1 2.514 → 2.199", "Ga1–O1 2.509 → 2.197", "Ga5–O2 2.341 → 2.151", "O2–Ga4 2.335 → 2.155", "O2–O1 1.308 → 1.424", "Ga6–O9 2.092 → 2.017"], "columns": "atom | place at x = 0, in Å from the defect's middle | move to x = 1, in Å | moments at x = 0 and 1, in μB | Bader charges likewise", "nearest_atoms": ["O1 | 0.72 0.00 -0.92 | -0.19 0.00 -0.19 | 0.56 0.00 | -0.33 -0.70", "Zr1 | -0.72 0.00 0.92 | 0.02 0.00 -0.06 | 0.00 0.00 | 2.75 2.73", "O2 | 2.02 0.00 -1.05 | -0.07 -0.01 -0.19 | 0.27 0.00 | -0.54 -0.75", "O3 | -0.59 1.73 -0.14 | -0.05 0.05 0.07 | 0.06 0.00 | -1.31 -1.33", "O4 | -0.58 -1.73 -0.14 | -0.05 -0.05 0.07 | 0.06 0.00 | -1.31 -1.33", "O5 | -2.76 -0.01 0.72 | -0.01 0.00 0.02 | 0.00 0.00 | -1.34 -1.35", "O6 | 1.20 0.00 1.81 | 0.00 -0.01 -0.07 | 0.00 0.00 | -1.36 -1.36", "O7 | -0.93 1.53 2.50 | 0.01 0.00 0.02 | 0.00 0.00 | -1.36 -1.36", "O8 | -0.93 -1.53 2.50 | 0.01 -0.01 0.01 | 0.00 0.00 | -1.36 -1.36", "Ga1 | -0.92 1.57 -1.97 | 0.11 -0.04 0.06 | 0.00 0.00 | 2.00 2.01", "Ga2 | -0.92 -1.58 -1.97 | 0.11 0.05 0.06 | 0.00 0.00 | 2.00 2.01", "Ga3 | 2.74 0.00 0.84 | -0.11 -0.01 -0.24 | 0.00 0.00 | 1.98 1.98", "O9 | 0.49 1.52 -3.18 | 0.00 0.03 -0.06 | 0.00 0.00 | -1.33 -1.34", "Ga4 | 2.41 1.66 -2.66 | -0.03 -0.04 0.05 | 0.01 0.00 | 2.04 2.04", "Ga5 | 2.41 -1.66 -2.65 | -0.03 0.04 0.05 | 0.01 0.00 | 2.04 2.04", "Ga6 | 0.61 3.04 -4.62 | 0.01 -0.01 0.01 | 0.00 0.00 | 2.05 2.05"]}, "curves_in_HSE06": {"columns": "x | Q in u½Å | the cell's energy in eV above its own minimum, of Zr_Ga–O_i(+2) | of Zr_Ga–O_i(+1). Brackets mark a point that the curve leaves out, as one charge's electrons are changing their state there or before it, and a dash one that wasn't obtained.", "points": ["-1.40 | -5.08 | 2.614 | (6.915)", "-1.04 | -3.77 | 1.409 | (5.304)", "-0.69 | -2.50 | 0.607 | 3.773", "-0.34 | -1.24 | 0.146 | 2.436", "0.00 | 0.00 | 0.000 | 1.392", "0.25 | 0.90 | 0.076 | 0.803", "0.50 | 1.81 | 0.297 | 0.367", "0.75 | 2.71 | 0.647 | 0.094", "1.00 | 3.62 | 1.083 | 0.000", "1.31 | 4.73 | (1.451) | 0.153", "1.60 | 5.80 | – | 0.615", "1.90 | 6.86 | – | 1.415", "2.20 | 7.95 | – | 2.615"]}, "host_crystal": {"primitive_cell_Å": ["0.0000 3.0398 0.0000", "-1.3888 0.0000 5.6410", "6.1283 -1.5199 0.0022"], "supercell_matrix": [[-2, -2, -1], [-4, 1, 0], [1, -1, -2]], "nearest_image_Å": 12.6, "means_over_directions_in_r²SCAN": {"optical_permittivity": 3.78, "static_permittivity": 11.0, "mean_longitudinal_optical_phonon_meV": 80}, "masses_of_one_band_and_valley_in_HSE06": {"electron": {"density_of_states": 0.27, "harmonic_mean": 0.27}, "hole": {"density_of_states": 3.7, "harmonic_mean": 3.6}}}, "notes_on_the_results": {"notes_with_values_in_HSE06_unless_they_name_another_method": ["This Zr_Ga–O_i(+1) lies 0.07 eV above the lowest that was found at that charge, and so is metastable. The level between the two charges' lowest states is at 0.88 eV from the valence band's edge.", "In the search for starts this pair at +2 lay above its separated parts at every Fermi level, so there it isn't bound, and would last only while they can't move."]}, "run_times": ["HSE06 relaxation and search for lower electronic states in our DFT code, 4 runs (171 atoms): 25 to 50 s each on one H100.", "HSE06 in our DFT code: both charges' relaxations, the points of both curves, and the searches for lower electronic states (171 atoms): 181 s on one H100.", "HSE06 relaxation of the perfect supercell, and band edges in the primitive cell, in our DFT code (170 atoms): 19 s on one H200.", "HSE06 electron–phonon couplings with the band edges in our DFT code (171 atoms): 163 s on one H100.", "DD-r²SCAN in our DFT code: both charges' relaxations, the points of both curves, and the searches for lower electronic states (171 atoms): 285 s on one H100.", "DD-r²SCAN relaxation of the perfect supercell, and band edges in the primitive cell, in our DFT code (170 atoms): 17 s on one H200.", "HISS in our DFT code: both charges' relaxations, the points of both curves, and the searches for lower electronic states (171 atoms): 236 s on one H100.", "HISS relaxation of the perfect supercell, and band edges in the primitive cell, in our DFT code (170 atoms): 51 s on one H200.", "r²SCAN in our DFT code: both charges' relaxations, the points of both curves, and the searches for lower electronic states (171 atoms): 1,153 s on 32 vCPUs (Intel Xeon Platinum 8488C).", "r²SCAN relaxation of the perfect supercell, and band edges in the primitive cell, in our DFT code (170 atoms): 20 s on 32 vCPUs (AMD EPYC)."]}